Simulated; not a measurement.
{"formula": "C6H13Cl2Fe2NO11", "space_group": "Cc", "property": "surface energy and band edges", "of": {"face": "(1 1 0)", "terminations": ["HO (out of HOCl), with H (out of HO2) at 0.32 Å, H at 0.65 Å, C at 0.89 Å, H at 1.07 Å, CN at 1.21 Å, O at 1.34 Å and H at 1.56 Å beneath it as cut", "Cl, with O at 0.91 Å, 2 O (out of HO2) at 1.23 Å, Cl (out of HOCl) at 1.47 Å and C at 1.58 Å beneath it as cut"]}, "method": {"name": "r²SCAN+U+rVV10 (U = 2.5 eV on Fe) on a slab", "program": "dft"}, "notes": ["The cut isn't flat, but goes round some atoms.", "The slab's two sides differ, so its energy and stress are their means, and any pair of numbers is in the order of the terminations.", "With a U, the d or f electrons at a face may have several states, and no other was sought.", "The slab is bare and stoichiometric. A learned potential (PET-OMat) chose its cut.", "The remaining notes are on the crystal's structure and ground state.", "In our tests on oxides, the gap in r²SCAN with a U missed measured ones by 0.5 eV on average, and was about as often too wide as too narrow.", "r²SCAN+U+rVV10 can choose the wrong magnetic order, or give one to a crystal that really has none."], "caution": "Some of these results are doubtful; see the notes after them.", "structure": {"cell": {"a": 9.024, "b": 14.482, "c": 12.971, "beta": 113}, "sites": [["N", "4a", 0.0027, 0.1112, 0.0004], ["H", "4a", 0.0353, 0.2426, 0.9464], ["H", "4a", -0.0108, 0.0725, 0.9306], ["H", "4a", 0.072, 0.0583, 0.3749], ["H", "4a", 0.1231, 0.1113, 0.0513], ["H", "4a", 0.161, 0.4273, 0.5591], ["H", "4a", 0.1924, 0.323, 0.4045], ["H", "4a", 0.2424, 0.2194, 0.3548], ["H", "4a", 0.2796, 0.3262, 0.3034], ["H", "4a", 0.3285, 0.5516, 0.5856], ["H", "4a", 0.389, 0.4217, 0.8404], ["H", "4a", 0.4469, 0.2588, 0.5464], ["H", "4a", 0.4403, 0.4223, 0.5416], ["H", "4a", 0.3909, 0.4873, 0.6931], ["Fe", "4a", 0.0325, 0.2988, 0.6205], ["Fe", "4a", 0.4083, 0.0395, 0.8999], ["C", "4a", 0.0589, 0.4296, 0.7912], ["C", "4a", 0.1655, 0.1677, 0.7912], ["C", "4a", 0.2804, 0.2906, 0.3778], ["C", "4a", 0.2905, 0.1833, 0.7399], ["C", "4a", 0.3783, 0.0847, 0.2238], ["C", "4a", 0.4462, 0.2916, 0.4706], ["O", "4a", 0.0374, 0.2124, 0.7512], ["O", "4a", 0.0615, 0.3902, 0.5222], ["O", "4a", 0.098, 0.4788, 0.8774], ["O", "4a", 0.1526, 0.3908, 0.755], ["O", "4a", 0.202, 0.1101, 0.8698], ["O", "4a", 0.255, 0.2424, 0.6627], ["O", "4a", 0.2837, 0.0419, 0.2553], ["O", "4a", 0.3356, 0.4881, 0.6107], ["O", "4a", 0.3401, 0.1392, 0.1416], ["O", "4a", 0.4153, 0.1359, 0.7794], ["O", "4a", 0.4649, 0.4668, 0.8345], ["Cl", "4a", 0.344, 0.065, 0.5079], ["Cl", "4a", 0.3815, 0.307, 0.9923]], "relaxed_in": "r²SCAN+U+rVV10 (U = 2.5 eV on Fe)", "starting_structure": "a measured one from the Crystallography Open Database", "slab": {"atoms": 210, "thickness_A": 21.6, "surface_cell": {"a": 8.53, "b": 12.97, "gamma": 101.9}}}, "values": {"mean_surface_energy_J_per_m2": null, "ionisation_energy_eV": null, "electron_affinity_eV": null}, "ground_state": {"method": "r²SCAN+U+rVV10", "program": "dft", "energy_above_hull_meV_per_atom": 101, "magnetic_order": "ferrimagnetic"}, "notes_on_the_results": {"notes": ["As cut, the slab has an electric field inside, from a polar cut or from charge that passes between its sides, and it wasn't relaxed. Another termination of this face needn't have one. Such a field tilts a slab's levels, and makes its energy depend on its thickness. So its figures are unreliable, and none is given as a value.", "The cut breaks 1.8 Fe–O (2.02 to 2.12 Å) bonds per nm², besides 2.8 H···Cl (2.39 to 2.52 Å) and 1.8 H···O (1.89 Å) hydrogen bonds, for the two new faces together.", "The remaining notes are on the crystal's structure and ground state.", "Its opposed Fe moments are equal, as in an antiferromagnet, and it counts as ferrimagnetic only because no symmetry relates their sites."], "on_the_method": {"known_error": "None applies, since it gives no value."}}, "run_times": {"this_property": ["The learned potential PET-OMat, first guess at the structure, which DFT may not use (70 atoms): 24 s on 4 vCPUs (AMD EPYC).", "The learned potential PET-OMat, screening and relaxations of candidate slabs, 10 runs: from 10 s (at most 96 atoms) to 16 min (at most 200 atoms, 1 face) on 16 vCPUs, summing to 64 min.", "r²SCAN+U+rVV10 single point, 18 runs (spin-polarised): from 51 s (70 atoms, 24 k-points) to 18 min (140 atoms, 24 k-points, cell with vacuum) on 16 vCPUs (AMD EPYC), summing to 2.1 h.", "r²SCAN+U+rVV10 single point, 4 runs (210 atoms, spin-polarised, cell with vacuum): from 17 min (35 k-points) to 43 min (24 k-points) on 32 vCPUs, summing to 1.9 h.", "r²SCAN+U+rVV10 relaxation in a fixed cell, 3 runs (140 atoms, spin-polarised, cell with vacuum): from 6.7 min (4 k-points, 21 steps) to 19 min (12 k-points, 14 steps) on 16 vCPUs (AMD EPYC), summing to 36 min.", "r²SCAN+U+rVV10 relaxation in a fixed cell (210 atoms, 12 k-points, spin-polarised, cell with vacuum, 12 steps): 32 min on 32 vCPUs (AMD EPYC).", "r²SCAN+U+rVV10 single point with band energies, 2 runs (spin-polarised): 29 s (70 atoms, 12 k-points, bands at 1 k-point) and 20 min (210 atoms, 24 k-points, bands at 14 k-points, cell with vacuum) on 16 vCPUs (AMD EPYC).", "HSE06 single point with band energies (70 atoms, 12 k-points, bands at 2 k-points, spin-polarised): 68 s on 32 vCPUs (AMD EPYC).", "Together these used 143 vCPU-hours.", "These runs were for 6 cuts of its faces together."]}}